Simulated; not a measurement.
{"series": "Ions by the loss of X from HfH2X2, in the gas", "what_changes": "the ligand X", "about": "These values are gathered from the members' own records, and the series may have further members that aren't given here. A pair of members is compared in the methods that have both. The methods disagree on it if two put it in opposite orders, each by more than any stated margin, and it's otherwise too close to tell if one is within that margin. Signs are counted likewise. A percentage is null where the mean size is within the margin. Agreement between methods doesn't show that they're right.", "quantities": [{"quantity": "the threshold at 0 K of dissociative attachment, with the electron on what is lost, in eV", "methods_and_checks": ["A threshold is the least energy that an electron has to bring for the parts at rest, with no barrier or resonance calculated, and a negative one means that the step gives out energy. Single points in PySCF, in a triple-zeta basis with diffuse functions (quadruple zeta for CCSD(T)), on ωB97X-D3(BJ) structures, with a shared spin–orbit shift and, unless the value is vertical, zero-point energy. A member may never have been made. Each ion has the lowest form that any start reached. Other isomers weren't searched for, and may lie lower. Thresholds of attachment aren't checked against measurements."], "members": [{"member": "e⁻ + HfCp2H2 → HfCpH2 + Cp⁻ (X = Cp)", "ωB97M-V": 3.13, "PBE0-D3(BJ)": 3.08, "r²SCAN-D4": 3.03, "B2GP-PLYP-D3(BJ)": 3.25}, {"member": "e⁻ + HfH2F2 → HfH2F + F⁻ (X = F)", "note": "HfH2F keeps 1 imaginary mode, of up to 115i cm⁻¹, which pushing the atoms that way didn't remove.", "ωB97M-V": 3.92, "PBE0-D3(BJ)": 3.88, "r²SCAN-D4": 3.96, "B2GP-PLYP-D3(BJ)": 3.9, "CCSD(T)": 3.93}, {"member": "e⁻ + HfH2Cl2 → HfH2Cl + Cl⁻ (X = Cl)", "ωB97M-V": 1.95, "PBE0-D3(BJ)": 1.95, "r²SCAN-D4": 1.97, "B2GP-PLYP-D3(BJ)": 2.04, "CCSD(T)": 1.99}], "agreement": {"margin": 0.05, "all methods": {"on_each_member's_sign": {"agree": 3, "disagree": 0}, "on_each_pair's_order": {"agree": 3, "disagree": 0}}, "PBE0-D3(BJ) against ωB97M-V": {"on_each_member's_sign": {"agree": 3, "disagree": 0}, "on_each_pair's_order": {"agree": 3, "disagree": 0}, "mean_difference": -0.03, "mean_absolute_difference_as_percent_of_the_mean_size": 1.0, "mean_absolute_difference_in_changes_between_members_as_percent_of_their_mean_size": 2.5}, "r²SCAN-D4 against ωB97M-V": {"on_each_member's_sign": {"agree": 3, "disagree": 0}, "on_each_pair's_order": {"agree": 3, "disagree": 0}, "mean_difference": -0.0133, "mean_absolute_difference_as_percent_of_the_mean_size": 1.8, "mean_absolute_difference_in_changes_between_members_as_percent_of_their_mean_size": 7.1}, "B2GP-PLYP-D3(BJ) against ωB97M-V": {"on_each_member's_sign": {"agree": 3, "disagree": 0}, "on_each_pair's_order": {"agree": 3, "disagree": 0}, "mean_difference": 0.0633, "mean_absolute_difference_as_percent_of_the_mean_size": 2.6, "mean_absolute_difference_in_changes_between_members_as_percent_of_their_mean_size": 7.1}, "CCSD(T) against ωB97M-V": {"on_each_member's_sign": {"agree": 2, "disagree": 0}, "on_each_pair's_order": {"agree": 1, "disagree": 0}, "mean_difference": 0.025, "mean_absolute_difference_as_percent_of_the_mean_size": 0.9, "mean_absolute_difference_in_changes_between_members_as_percent_of_their_mean_size": 1.5}}}, {"quantity": "the threshold at 0 K of dissociative ionisation, in eV", "methods_and_checks": ["A threshold is the least energy that an electron has to bring for the parts at rest, with no barrier or resonance calculated, and a negative one means that the step gives out energy. Single points in PySCF, in a triple-zeta basis with diffuse functions (quadruple zeta for CCSD(T)), on ωB97X-D3(BJ) structures, with a shared spin–orbit shift and, unless the value is vertical, zero-point energy. A member may never have been made. Each ion has the lowest form that any start reached. Other isomers weren't searched for, and may lie lower. The check that follows covers only the members that are marked as within it. On 16 measured thresholds of dissociative ionisation (of halomethanes, three hydrides and three carbonyls), ωB97M-V is off by a mean of 0.25 eV (2.1%), which passes the limit of 3% that was set beforehand, as do its trends."], "members": [{"member": "e⁻ + HfCp2H2 → HfCpH2⁺ + Cp + 2 e⁻ (X = Cp)", "ωB97M-V": 11.24, "PBE0-D3(BJ)": 11.11, "r²SCAN-D4": 11.12, "B2GP-PLYP-D3(BJ)": 11.41}, {"member": "e⁻ + HfH2F2 → HfH2F⁺ + F + 2 e⁻ (X = F)", "ωB97M-V": 14.68, "PBE0-D3(BJ)": 14.55, "r²SCAN-D4": 14.75, "B2GP-PLYP-D3(BJ)": 14.7, "CCSD(T)": 14.72}, {"member": "e⁻ + HfH2Cl2 → HfH2Cl⁺ + Cl + 2 e⁻ (X = Cl)", "ωB97M-V": 12.94, "PBE0-D3(BJ)": 12.87, "r²SCAN-D4": 13.0, "B2GP-PLYP-D3(BJ)": 12.95, "CCSD(T)": 12.93}], "agreement": {"margin": 0.05, "all methods": {"on_each_member's_sign": {"agree": 3, "disagree": 0}, "on_each_pair's_order": {"agree": 3, "disagree": 0}}, "PBE0-D3(BJ) against ωB97M-V": {"on_each_member's_sign": {"agree": 3, "disagree": 0}, "on_each_pair's_order": {"agree": 3, "disagree": 0}, "mean_difference": -0.11, "mean_absolute_difference_as_percent_of_the_mean_size": 0.8, "mean_absolute_difference_in_changes_between_members_as_percent_of_their_mean_size": 1.7}, "r²SCAN-D4 against ωB97M-V": {"on_each_member's_sign": {"agree": 3, "disagree": 0}, "on_each_pair's_order": {"agree": 3, "disagree": 0}, "mean_difference": 0.00333, "mean_absolute_difference_as_percent_of_the_mean_size": 0.6, "mean_absolute_difference_in_changes_between_members_as_percent_of_their_mean_size": 5.5}, "B2GP-PLYP-D3(BJ) against ωB97M-V": {"on_each_member's_sign": {"agree": 3, "disagree": 0}, "on_each_pair's_order": {"agree": 3, "disagree": 0}, "mean_difference": 0.0667, "mean_absolute_difference_as_percent_of_the_mean_size": 0.5, "mean_absolute_difference_in_changes_between_members_as_percent_of_their_mean_size": 4.7}, "CCSD(T) against ωB97M-V": {"on_each_member's_sign": {"agree": 2, "disagree": 0}, "on_each_pair's_order": {"agree": 1, "disagree": 0}, "mean_difference": 0.015, "mean_absolute_difference_as_percent_of_the_mean_size": 0.2, "mean_absolute_difference_in_changes_between_members_as_percent_of_their_mean_size": 2.9}}}, {"quantity": "the threshold at 0 K of dissociative attachment, with the electron on what remains, in eV", "methods_and_checks": ["A threshold is the least energy that an electron has to bring for the parts at rest, with no barrier or resonance calculated, and a negative one means that the step gives out energy. Single points in PySCF, in a triple-zeta basis with diffuse functions (quadruple zeta for CCSD(T)), on ωB97X-D3(BJ) structures, with a shared spin–orbit shift and, unless the value is vertical, zero-point energy. A member may never have been made. Each ion has the lowest form that any start reached. Other isomers weren't searched for, and may lie lower. Thresholds of attachment aren't checked against measurements."], "members": [{"member": "e⁻ + HfCp2H2 → HfCpH2⁻ + Cp (X = Cp)", "note": "The methods disagree on the spin of HfCpH2⁻: the triplet is lower in PBE0-D3(BJ) and r²SCAN-D4, by up to 0.13 eV. The relaxed HfCpH2⁻ is taken as the singlet in every method.", "ωB97M-V": 4.54, "PBE0-D3(BJ)": 4.43, "r²SCAN-D4": 4.33, "B2GP-PLYP-D3(BJ)": 4.65}, {"member": "e⁻ + HfH2F2 → HfH2F⁻ + F (X = F)", "note": "In the reference determinant of CCSD(T), HfH2F⁻ is a mixture of spins (⟨S²⟩ is 0.33, against 0.00 for a pure singlet), which makes CCSD(T) less sure.", "ωB97M-V": 6.64, "PBE0-D3(BJ)": 6.54, "r²SCAN-D4": 6.63, "B2GP-PLYP-D3(BJ)": 6.64, "CCSD(T)": 6.53}, {"member": "e⁻ + HfH2Cl2 → HfH2Cl⁻ + Cl (X = Cl)", "note": "In ωB97M-V, HfH2Cl⁻ is a mixture of spins (⟨S²⟩ is 0.19, against 0.00 for a pure singlet), and no energy is corrected for that.", "ωB97M-V": 4.75, "PBE0-D3(BJ)": 4.72, "r²SCAN-D4": 4.75, "B2GP-PLYP-D3(BJ)": 4.85, "CCSD(T)": 4.62}], "agreement": {"margin": 0.05, "all methods": {"on_each_member's_sign": {"agree": 3, "disagree": 0}, "on_each_pair's_order": {"agree": 3, "disagree": 0}}, "PBE0-D3(BJ) against ωB97M-V": {"on_each_member's_sign": {"agree": 3, "disagree": 0}, "on_each_pair's_order": {"agree": 3, "disagree": 0}, "mean_difference": -0.08, "mean_absolute_difference_as_percent_of_the_mean_size": 1.5, "mean_absolute_difference_in_changes_between_members_as_percent_of_their_mean_size": 3.8}, "r²SCAN-D4 against ωB97M-V": {"on_each_member's_sign": {"agree": 3, "disagree": 0}, "on_each_pair's_order": {"agree": 3, "disagree": 0}, "mean_difference": -0.0733, "mean_absolute_difference_as_percent_of_the_mean_size": 1.4, "mean_absolute_difference_in_changes_between_members_as_percent_of_their_mean_size": 10.0}, "B2GP-PLYP-D3(BJ) against ωB97M-V": {"on_each_member's_sign": {"agree": 3, "disagree": 0}, "on_each_pair's_order": {"agree": 3, "disagree": 0}, "mean_difference": 0.07, "mean_absolute_difference_as_percent_of_the_mean_size": 1.3, "mean_absolute_difference_in_changes_between_members_as_percent_of_their_mean_size": 5.2}, "CCSD(T) against ωB97M-V": {"on_each_member's_sign": {"agree": 2, "disagree": 0}, "on_each_pair's_order": {"agree": 1, "disagree": 0}, "mean_difference": -0.12, "mean_absolute_difference_as_percent_of_the_mean_size": 2.1, "mean_absolute_difference_in_changes_between_members_as_percent_of_their_mean_size": 1.1}}}]}